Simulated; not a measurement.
{"formula": "MgZnCoF6", "space_group": "P-31c", "property": "magnetic ground state among collinear orders", "method": {"name": "r²SCAN+U (U = 2.3 eV on Co)", "program": "dft", "known_error": "On oxides and halides with a U in our tests, it told rightly whether a magnet has a net moment or is an antiferromagnet in 158 of 184, missed measured ordered moments by 0.3 μB on average, and gave an order to 10 of 11 that really have none. Its competing phases and elements may have used one too. Put on one zero, their energies agreed within 0.13 meV per atom in nine of ten, but about one magnetic run in fifty ended in another state."}, "notes": ["The moments are spins alone, and a site's is that within a sphere whose radius is about 0.4 of its atom's shortest bond.", "In our tests on five chlorides and bromides, the gap in r²SCAN with a U was up to 1.5 eV too narrow. We have tested no fluoride, whose gap may be several eV too narrow."], "caution": "Some of these results are doubtful; see the notes after them.", "values": {"magnetic_order": "ferromagnetic", "kind_of_order_is_decided_in_this_method": false, "net_moment_μB_per_formula_unit": 3.0, "magnetisation_T": 0.35, "site_moments_μB": {"Co": 2.65}, "list_of_orders": [{"order": "parallel spins", "energy_meV_per_magnetic_atom": 0}, {"order": "spins opposed in none of the Co–Co pairs at 5.12 Å and half at 5.31 Å", "energy_meV_per_magnetic_atom": 0.0}, {"order": "spins opposed in none of the Co–Co pairs at 5.12 Å and all at 5.31 Å", "energy_meV_per_magnetic_atom": 0.0}, {"order": "spins opposed in 2/3 of the Co–Co pairs at 5.12 Å and 1/3 at 5.31 Å", "energy_meV_per_magnetic_atom": 0.1}]}, "structure": {"cell": {"a": 5.124, "c": 8.819}, "sites": [["Mg", "2b", 0, 0, 0], ["Zn", "2c", "1/3", "2/3", 0.25], ["Co", "2d", "2/3", "1/3", 0.25], ["F", "12i", -0.0023, 0.3256, 0.6274]], "relaxed_in": "r²SCAN+U (U = 2.3 eV on Co)", "starting_structure": "a calculated one from the Alexandria database"}, "ground_state": {"method": "r²SCAN+U", "program": "dft", "energy_above_hull_meV_per_atom": 34}, "notes_on_the_results": {"notes": ["By their coarse meshes of k-points, the list's energies can be several meV off.", "The lowest orders that were compared lie within 1 meV per magnetic atom of each other, so in this method the crystal would order only below about 10 K, if at all, unless other pairs of spins couple more strongly.", "The magnetic order is undecided, since the lowest states are too close to rank with confidence. One of them has opposed spins and no net moment, and the values are for another.", "This is the lowest state found from seven collinear starts. The list's distances and energies, per Co, are from rougher runs with fewer k-points, on the structure relaxed from parallel spins. The list leaves out further states, from +0.1 up.", "The electrons with a U may settle in several states, and this is the lowest that a search found in this cell."]}}